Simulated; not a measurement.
{"formula": "V3Pd6Pt2", "space_group": "P-1", "property": "plasma frequency and Fermi velocity", "method": {"name": "r²SCAN", "program": "The DFT code and BoltzTraP2 26.3.1", "known_error": "In our tests on 28 metals, its plasma frequencies missed the measured ones by 13% in the median and were mostly too high, most of all in the magnets Fe and FeSn, at 1.7 and 2.6 times the measured."}, "notes": ["BoltzTraP2 interpolated the bands from 15676 irreducible k-points. The sums over the Fermi surface are at 300 K, without spin–orbit coupling. The plasma frequency is Drude's, unscreened. All electrons are taken to have one mean free path λ, which isn't calculated. Correlations that make electrons heavier are left out.", "These are the figures of the magnetic order that is given, and can change much with that order.", "The remaining notes are on the crystal's structure and ground state.", "r²SCAN can give a metal moments that are too large, or that the real one lacks, and can choose the wrong order."], "values": {"plasma_frequency_eV": 2.13, "rms_fermi_velocity_1e5_m_per_s": 1.69, "resistivity_times_mean_free_path_1e-16_ohm_m2": 20.2, "lowest_plasma_frequency_eV": 1.91, "highest_plasma_frequency_eV": 2.43, "resistivity_times_mean_free_path_along_best_axis_1e-16_ohm_m2": 16.5, "resistivity_times_mean_free_path_along_worst_axis_1e-16_ohm_m2": 23.8}, "structure": {"cell": {"a": 4.753, "b": 6.143, "c": 6.144, "alpha": 107.95, "beta": 97.01, "gamma": 104.82}, "sites": [["V", "1a", 0, 0, 0], ["V", "2i", 0.3755, 0.4644, 0.2618], ["Pd", "2i", 0.0841, 0.3629, 0.8194], ["Pd", "2i", 0.179, 0.7239, 0.6414], ["Pd", "2i", 0.2772, 0.1035, 0.4513], ["Pt", "2i", 0.4631, 0.8157, 0.087]], "relaxed_in": "r²SCAN", "starting_structure": "a calculated one from the Alexandria database"}, "ground_state": {"method": "r²SCAN", "program": "dft", "energy_above_hull_meV_per_atom": 72, "magnetic_order": "antiferromagnetic"}, "notes_on_the_results": {"notes": ["The plasma frequency is 2.43 eV at 19° from [111], 2.02 at 13° from [1−11] and 1.91 at 22° from [10−1], with a root mean square of 2.13. On their own k-mesh, these sums have 0.89 states per eV and atom at the Fermi level.", "The resistivity times λ is 16.5 × 10⁻¹⁶ Ω m² at 20° from [111], 21.8 at 12° from [1−11] and 23.8 at 21° from [10−1], with a harmonic mean of 20.2."]}, "run_times": {"this_property": ["r²SCAN single point with band energies, 114 runs (22 atoms, 315 k-points, spin-polarised): from 79 s to 6.7 min (both of those: bands at 270 k-points) on 16 vCPUs, summing to 6.7 h.", "BoltzTraP2, band interpolation and Boltzmann transport, 4 runs (22 atoms, 26 bands): from 7 s (127 irreducible k-points) to 50 s (2,648 irreducible k-points) on 4 vCPUs (AMD EPYC), summing to 78 s.", "BoltzTraP2, band interpolation and Boltzmann transport, 2 runs (22 atoms, 26 bands): 2.4 min (7,751 irreducible k-points) and 13 min (15,676 irreducible k-points) on 32 vCPUs.", "Together these used 116 vCPU-hours."]}}